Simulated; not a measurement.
{"formula": "SrFe12O19", "space_group": "P6_3/mmc", "property": "the optical frequencies, with the atoms that move in each", "method": {"name": "lattice dynamics at Γ, starting from the crystal as relaxed in B3LYP", "program": "our DFT code", "as_run": ["Our DFT code calculated the vibrations at Γ by perturbation theory in B3LYP, for the relaxed crystal, in its magnetic order. The force constants come from a coarser k-mesh than usual, on which soft polar vibrations come out too soft."], "in_general": "The harmonic frequencies at the zone centre of the primitive cell are calculated in the ground state's own method and magnetic order, for a metal or an insulator. They leave out the longitudinal shift, anharmonicity and the rest of the zone, so they can't show that a crystal is stable. Against 15 or more crystals' measurements, r²SCAN's and HSE06's highest frequency was typically 2 or 3% off, more if soft. Our DFT code gives the force constants, or VASP the forces on displaced atoms, from which our own scripts take them. The scripts impose the crystal's symmetry and the acoustic sum rule, and find the modes."}, "notes": ["Our DFT code calculated the vibrations at Γ by perturbation theory in B3LYP, for the relaxed crystal, in its magnetic order. The force constants come from a coarser k-mesh than usual, on which soft polar vibrations come out too soft."], "caution": "Some of these results are doubtful; see the notes after them.", "structure": {"cell": {"a": 5.921, "c": 23.267}, "sites": [["Sr", "2c", "1/3", "2/3", 0.25], ["Fe", "2a", 0, 0, 0], ["Fe", "2b", 0, 0, 0.25], ["Fe", "4f", "1/3", "2/3", 0.5265], ["Fe", "4f", "1/3", "2/3", 0.6906], ["Fe", "12k", 0.1691, 0.3382, 0.1091], ["O", "4e", 0, 0, 0.1506], ["O", "4f", "1/3", "2/3", 0.0554], ["O", "6h", 0.819, 0.638, 0.25], ["O", "12k", 0.1576, 0.3152, 0.5521], ["O", "12k", 0.4961, 0.9922, 0.151]], "relaxed_in": "B3LYP", "starting_structure": "a measured one from the Crystallography Open Database"}, "values": {"lowest_optical_vibration_at_Γ_in_cm⁻¹": null, "highest_vibration_at_Γ_without_the_longitudinal_shift_in_cm⁻¹": null}, "notes_on_the_results": {"notes": ["This tool's values are printed only as calculated, and are too unsure to count as results. It has a soft vibration that may be polar, which may need a finer k-mesh than is used for a cell of this size.", "Optical vibrations at Γ in cm⁻¹, each with the element that has the largest share of its kinetic energy: 61i (88% Fe), 41i (80% Fe), 45 (×2, 70% Fe), 47 (×2, 67% Sr), 56 (×2, 86% Sr), 67 (×2, 46% Fe), 79 (68% O), 79 (68% O), 82 (×2, 76% Fe), 92 (70% Fe), 93 (81% Sr), 94 (73% Sr), 112 (93% Fe), 112 (×2, 75% Fe), 113 (93% Fe), 124 (×2, 88% Fe), 127 (61% Fe), 128 (62% Fe), 129 (74% Fe), 144 (×2, 59% Fe), 154 (×2, 67% Fe), 156 (×2, 83% Fe), 160 (×2, 86% Fe), 162 (×2, 89% Fe), 166 (×2, 91% Fe), 171 (×2, 94% Fe), 171 (×2, 92% Fe), 185 (75% Fe), 187 (85% Fe), 202 (×2, 56% Fe), 205 (×2, 52% O), 209 (85% Fe), 211 (×2, 76% Fe), 212 (×2, 54% Fe), 212 (91% Fe), 215 (88% Fe), 217 (80% Fe), 224 (×2, 81% O), 225 (×2, 67% Fe), 227 (×2, 66% O), 245 (×2, 67% Fe), 251 (×2, 66% Fe), 254 (76% Fe), 260 (100% O), 260 (100% O), 268 (×2, 87% O), 268 (×2, 89% O), 269 (×2, 77% O), 276 (×2, 69% O), 281 (53% O), 284 (×2, 77% Fe), 292 (81% Fe), 302 (100% O), 302 (100% O), 305 (×2, 65% Fe), 308 (71% Fe), 311 (×2, 57% O), 315 (×2, 70% O), 319 (59% O), 324 (×2, 61% Fe), 326 (88% Fe), 329 (64% Fe), 335 (72% Fe), 339 (×2, 72% O), 344 (×2, 59% Fe), 344 (61% O), 345 (×2, 92% O), 348 (×2, 86% Fe), 349 (56% O), 369 (×2, 88% O), 372 (×2, 93% O), 373 (×2, 90% O), 380 (×2, 94% O), 399 (60% O), 401 (65% O), 404 (×2, 89% O), 405 (×2, 89% O), 406 (×2, 89% O), 406 (67% O), 407 (×2, 88% O), 414 (93% O), 414 (93% O), 416 (94% O), 416 (94% O), 417 (55% O), 442 (54% O), 444 (×2, 90% O), 445 (×2, 90% O), 445 (×2, 82% O), 446 (×2, 83% O), 448 (70% O), 456 (59% O), 464 (60% O), 476 (84% O), 483 (81% O), 495 (89% O), 496 (93% O), 503 (86% O), 508 (×2, 89% O), 508 (×2, 89% O), 510 (×2, 91% O), 510 (×2, 90% O), 520 (×2, 87% O), 520 (×2, 88% O), 520 (×2, 91% O), 521 (×2, 90% O), 556 (×2, 80% O), 557 (×2, 80% O), 585 (85% O), 597 (×2, 96% O), 599 (×2, 97% O), 600 (89% O), 600 (89% O), 600 (×2, 97% O), 602 (×2, 97% O), 650 (81% O), 656 (99% O), 657 (96% O), 670 (91% O), 673 (93% O), 677 (93% O), 679 (93% O), 682 (99% O), 684 (98% O), 713 (99% O), 714 (99% O). In a polar crystal these are the transverse frequencies.", "An imaginary frequency means that in B3LYP the crystal would distort along that vibration. Moving the atoms along the vibration at 61i cm⁻¹ would lower the space group to P6_3mc.", "By site, the lowest vibration's kinetic energy is 87% Fe2.", "With an imaginary vibration, no element's frequency in step with its copies is given, nor the root mean square of all."]}, "run_times": {"this_calculation": ["Our DFT code, B3LYP DFPT Γ-point phonons with their ground state (64 atoms, 9 k-points, spin-polarised): 4.0 h on 32 vCPUs (Intel Xeon)."]}}